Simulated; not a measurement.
{"formula": "LaZrPt", "space_group": "P4/nmm", "property": "Bader charges", "method": {"name": "r²SCAN, with Bader's analysis of the density", "program": "our DFT code", "known_error": "In our tests on over 100 crystals, our DFT code's and VASP's mean charges of an element differed by 0.01 e in the median, and by about 0.3 e at most, in perchlorates, where our DFT code's match a calculation with all the electrons."}, "notes": ["A Bader charge is not an oxidation state: in a salt it's usually smaller, and in an alloy it also counts how the atoms share the space.", "Our own script averages the atoms' charges, and gives any maximum of the density on a bond between two like atoms of a non-metal or metalloid to those atoms.", "Electrons between the atoms, as in an electride, count as an atom's unless the density has a maximum there.", "The values leave out spin–orbit coupling."], "values": {"mean_charges_e": {"La": 1.2, "Zr": 1.5, "Pt": -2.7}, "mean_basin_volumes_Å3": {"La": 26.6, "Zr": 15.6, "Pt": 35.6}}, "structure": {"origin_choice": 2, "cell": {"a": 4.76, "c": 6.87}, "sites": [["La", "2c", 0.25, 0.25, 0.3813], ["Zr", "2a", 0.75, 0.25, 0], ["Pt", "2c", 0.25, 0.25, 0.8097]], "relaxed_in": "r²SCAN", "starting_structure": "a calculated one from the Alexandria database"}, "ground_state": {"method": "r²SCAN", "program": "our DFT code", "energy_above_hull_meV_per_atom": 0, "magnetic_order": "none"}, "run_times": {"this_property": ["Our DFT code, r²SCAN single point with Bader charges (6 atoms, 576 k-points): 20 s on 4 vCPUs (AMD EPYC)."]}}